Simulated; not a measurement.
{"formula": "V2Co9Zn", "space_group": "P4/mmm", "property": "plasma frequency and Fermi velocity", "method": {"name": "r²SCAN", "program": "The DFT code and BoltzTraP2 26.3.1", "known_error": "In our tests on 28 metals, its plasma frequencies missed the measured ones by 13% in the median and were mostly too high, most of all in the magnets Fe and FeSn, at 1.7 and 2.6 times the measured."}, "notes": ["BoltzTraP2 interpolated the bands from 164 irreducible k-points. The sums over the Fermi surface are at 300 K, without spin–orbit coupling. The plasma frequency is Drude's, unscreened. All electrons are taken to have one mean free path λ, which isn't calculated. Correlations that make electrons heavier are left out.", "These are the figures of the magnetic order that is given, and can change much with that order.", "The remaining notes are on the crystal's structure and ground state.", "r²SCAN puts the magnetic metals Cr, Fe and Co too low in energy beside many of their compounds, so one that has been made can seem unstable, most of all where that element is among its competing phases.", "r²SCAN can give a metal moments that are too large, or that the real one lacks, and can choose the wrong order."], "structure": {"cell": {"a": 3.594, "c": 10.26}, "sites": [["V", "2g", 0, 0, 0.3332], ["Co", "1c", 0.5, 0.5, 0], ["Co", "2e", 0, 0.5, 0.5], ["Co", "2h", 0.5, 0.5, 0.3328], ["Co", "4i", 0, 0.5, 0.1682], ["Zn", "1a", 0, 0, 0]], "relaxed_in": "r²SCAN", "starting_structure": "a calculated one from the Alexandria database"}, "values": {"plasma_frequency_eV": 3.71, "rms_fermi_velocity_1e5_m_per_s": 2.73, "resistivity_times_mean_free_path_1e-16_ohm_m2": 10.9, "lowest_plasma_frequency_eV": 2.77, "highest_plasma_frequency_eV": 4.1, "resistivity_times_mean_free_path_along_best_axis_1e-16_ohm_m2": 8.68, "resistivity_times_mean_free_path_along_worst_axis_1e-16_ohm_m2": 22.0, "spin_polarisation_of_current_percent": -43}, "ground_state": {"method": "r²SCAN", "program": "dft", "energy_above_hull_meV_per_atom": 80, "magnetic_order": "ferrimagnetic"}, "notes_on_the_results": {"notes": ["The plasma frequency is 4.10 eV in the ab plane and 2.77 along c, with a root mean square of 3.71.", "The resistivity times λ is 8.68 × 10⁻¹⁶ Ω m² in the ab plane and 22.0 along c, with a harmonic mean of 10.9.", "The mean plasma frequency is 1.97 eV for the majority spin and 3.14 eV for the minority spin, which add in squares. In these sums the two spins have 0.05 and 0.73 states per eV and atom, with root-mean-square velocities of 5.58 and 2.40 × 10⁵ m/s. With one relaxation time, the current's spin polarisation is 43%, in favour of the minority spin."]}, "run_times": {"this_property": ["r²SCAN single point with band energies, 3 runs (12 atoms, 726 k-points, spin-polarised): from 25 s (bands at 164 k-points) to 52 s (bands at 72 k-points) on 16 vCPUs, summing to 1.8 min.", "BoltzTraP2, band interpolation and Boltzmann transport, 2 runs (12 atoms, 25 bands): 9 s (72 irreducible k-points) and 9 s (164 irreducible k-points) on 4 vCPUs (Intel Xeon).", "Together these used 30 vCPU-minutes."]}}